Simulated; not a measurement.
{"formula": "MgZn2Ga2", "space_group": "I4/mmm", "property": "electric field gradients and quadrupole couplings", "method": {"name": "r²SCAN", "program": "dft", "known_error": "In our tests on 74 crystals, 83 quadrupole couplings of various elements lay typically 10% from the measured ones, and within 25% four times in five, though small ones can be far off."}, "notes": ["The gradients are for atoms at rest. Vzz is the tensor's principal value of largest size. A coupling is the size of eQVzz/h, for the isotope's tabulated quadrupole moment Q (Stone, IAEA, INDC(NDS)-0833, 2021)."], "caution": "Some of these results are doubtful; see the notes after them.", "structure": {"cell": {"a": 3.852, "c": 11.677}, "sites": [["Mg", "2a", 0, 0, 0], ["Zn", "4e", 0, 0, 0.3975], ["Ga", "4d", 0, 0.5, 0.25]], "relaxed_in": "r²SCAN", "starting_structure": "a calculated one from the Alexandria database"}, "values": {"sites": {"Mg": {"Vzz_1e21_V_per_m2": 0.73, "asymmetry": 0.0, "isotope": "25Mg", "quadrupole_coupling_size_MHz": 3.49, "highest_NQR_line_MHz": 1.05}, "Zn": {"Vzz_1e21_V_per_m2": -5.71, "asymmetry": 0.0, "isotope": "67Zn", "quadrupole_coupling_size_MHz": 16.8, "highest_NQR_line_MHz": 5.05}, "Ga": {"Vzz_1e21_V_per_m2": -1.7, "asymmetry": 0.0, "Vzz_axis": "along c", "isotope": "69Ga", "quadrupole_coupling_size_MHz": 7.04, "highest_NQR_line_MHz": 3.52}}}, "ground_state": {"method": "r²SCAN", "program": "dft", "energy_above_hull_meV_per_atom": 57, "magnetic_order": "none"}, "notes_on_the_results": {"notes": ["At Ga, a coarser mesh of k-points changes the gradient by 10%.", "By Löwdin's projections, Ga's p orbital along the axis of Vzz holds 1.18 electrons, and the two across it 0.80 each on average. These counts move charge from anions to cations, so they compare only between sites with like neighbours, and to about 0.03 electron. In our tests such counts followed large changes of a gradient, but not always those of about 10%.", "At Mg and Zn, a coarser mesh of k-points may change the gradient by up to a quarter, or by 0.04 × 10²¹ V/m² where it is small."]}, "run_times": {"this_property": ["r²SCAN single point with electric field gradients, 2 runs (5 atoms): 15 s (2,304 k-points) and 30 s (4,608 k-points) on 4 vCPUs (AMD EPYC).", "r²SCAN single point (5 atoms, 972 k-points): 9 s on 4 vCPUs (AMD EPYC).", "Together these used 3.6 vCPU-minutes."]}}